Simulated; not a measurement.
{"formula": "AcH2", "space_group": "Fm-3m", "property": "Bader charges", "method": {"name": "r²SCAN, with Bader's analysis of the density", "program": "our DFT code", "known_error": "In our tests on over 100 crystals, our DFT code's and VASP's mean charges of an element differed by 0.01 e in the median, and by about 0.3 e at most, in perchlorates, where our DFT code's match a calculation with all the electrons."}, "notes": ["A Bader charge is not an oxidation state: in a salt it's usually smaller, and in an alloy it also counts how the atoms share the space.", "Our own script averages the atoms' charges, and gives any maximum of the density on a bond between two like atoms of a non-metal or metalloid to those atoms.", "Electrons between the atoms, as in an electride, count as an atom's unless the density has a maximum there.", "The values leave out spin–orbit coupling."], "structure": {"cell": {"a": 5.919}, "sites": [["Ac", "4a", 0, 0, 0], ["H", "8c", 0.25, 0.25, 0.25]], "relaxed_in": "r²SCAN", "starting_structure": "a calculated one from the Materials Project"}, "values": {"mean_charges_e": {"Ac": 1.67, "H": -0.84}, "mean_basin_volumes_Å3": {"Ac": 28.8, "H": 11.5}}, "ground_state": {"method": "r²SCAN", "program": "our DFT code", "energy_above_hull_meV_per_atom": 0, "magnetic_order": "none"}, "run_times": {"this_property": ["Our DFT code, r²SCAN single point with Bader charges (3 atoms, 16×16×16 k-mesh): 5 s on 4 vCPUs (AMD EPYC)."]}}